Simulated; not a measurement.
{"formula": "Ni5Rh6Ir", "space_group": "Cmmm", "property": "Bader charges", "method": {"name": "r²SCAN, with Bader's analysis of the density", "program": "our DFT code", "known_error": "In our tests on over 100 crystals, our DFT code's and VASP's mean charges of an element differed by 0.01 e in the median, and by about 0.3 e at most, in perchlorates, where our DFT code's match a calculation with all the electrons."}, "notes": ["Sites are numbered by element in the order of the structure's list, and are given only where an element's atoms differ by 0.05 e or more.", "A Bader charge is not an oxidation state: in a salt it's usually smaller, and in an alloy it also counts how the atoms share the space.", "Our own script averages the atoms' charges, and gives any maximum of the density on a bond between two like atoms of a non-metal or metalloid to those atoms.", "Electrons between the atoms, as in an electride, count as an atom's unless the density has a maximum there.", "The values leave out spin–orbit coupling.", "The remaining notes are on the crystal's structure and ground state.", "r²SCAN can give a metal moments that are too large, or that the real one lacks, and can choose the wrong order."], "structure": {"cell": {"a": 3.72, "b": 11.178, "c": 7.309}, "sites": [["Ni", "2a", 0, 0, 0], ["Ni", "4i", 0, 0.3353, 0], ["Ni", "4j", 0, 0.3331, 0.5], ["Rh", "4l", 0, 0.5, 0.2462], ["Rh", "8n", 0, 0.1683, 0.2472], ["Ir", "2d", 0, 0, 0.5]], "relaxed_in": "r²SCAN", "starting_structure": "a calculated one from the Alexandria database"}, "values": {"mean_charges_e": {"Ni": 0.22, "Rh": -0.14, "Ir": -0.22}, "charges_of_unlike_sites_e": {"Ni1": 0.2, "Ni2": 0.19, "Ni3": 0.25}, "mean_basin_volumes_Å3": {"Ni": 10.4, "Rh": 14.1, "Ir": 15.3}}, "ground_state": {"method": "r²SCAN", "program": "our DFT code", "energy_above_hull_meV_per_atom": 43, "magnetic_order": "ferromagnetic"}, "run_times": {"this_property": ["Our DFT code, r²SCAN single point with Bader charges (12 atoms, 800 k-points, spin-polarised): 94 s on 16 vCPUs (Intel Xeon)."]}}